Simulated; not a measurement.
{"formula": "LiI", "space_group": "P6_3mc", "property": "dielectric response", "method": {"name": "r²SCAN perturbation theory for the field, and r²SCAN+rVV10 finite displacements for the vibrations, at 0 K", "program": "dft", "known_error": "In our tests against measurements, in r²SCAN, electronic permittivities of main-group and closed-shell compounds were typically 4% too high (65 crystals), and static ones under 20 were 4% off (85, mostly measured at room temperature)."}, "notes": ["The indices and the reflectance, at normal incidence, hold well below the gap and above the vibrations, and the polarisability is by Clausius and Mossotti's relation. A single permittivity is a mean over directions, and the single index and the reflectance follow from the mean electronic permittivity. The principal indices are listed lowest first, and the birefringence is their spread.", "Tensors have x along a and y in the plane of a and b, and a Born tensor is that of the atom at its site's listed position, with a row for each direction of the field.", "The listed frequencies are harmonic, at Γ and transverse, with each degenerate set given once. Stability away from Γ wasn't calculated.", "The static permittivity is for a cell that keeps its shape, so it leaves out any part from a piezoelectric strain.", "The values leave out spin–orbit coupling.", "The remaining notes are on the crystal's structure and ground state.", "The gap of a halide in r²SCAN+rVV10 is typically 25 to 35% too narrow, by our tests.", "With spin–orbit coupling a gap in r²SCAN+rVV10 is usually too narrow, so it needn't be nearer the real one than the gap without."], "structure": {"cell": {"a": 4.503, "c": 7.311}, "sites": [["Li", "2b", "1/3", "2/3", 0], ["I", "2b", "1/3", "2/3", 0.377]], "relaxed_in": "r²SCAN+rVV10", "starting_structure": "a calculated one from the Materials Project"}, "values": {"static_permittivity": 4.76, "electronic_permittivity": 3.07, "ionic_permittivity": 1.69, "refractive_index": 1.75, "principal_refractive_indices": [1.749, 1.749, 1.757], "birefringence": 0.009, "reflectance_below_the_gap": 0.075, "electronic_polarisability_Å3_per_formula_unit": 6.25, "static_permittivity_tensor": [[4.69, 0, 0], [0, 4.69, 0], [0, 0, 4.9]], "electronic_permittivity_tensor": [[3.06, 0, 0], [0, 3.06, 0], [0, 0, 3.09]], "born_charges_e": [{"site": "Li", "mean": 1.03, "tensor": [[1.02, 0, 0], [0, 1.02, 0], [0, 0, 1.05]]}, {"site": "I", "mean": -1.03, "tensor": [[-1.02, 0, 0], [0, -1.02, 0], [0, 0, -1.05]]}], "infrared_active_frequencies_cm-1": [267, 274], "permittivity_that_each_adds": [0.61, 1.09], "other_optical_frequencies_cm-1": [31, 84, 270, 315], "highest_polar_longitudinal_frequency_cm-1": 339}, "measured": ["Measured on LiI (phase not stated): electronic permittivity 3.8 (square of refractive index).", "Measured on LiI (phase not stated): electronic permittivity 3.8 (from n squared).", "Measured on LiI (Fm-3m): electronic permittivity 3.8.", "Measured on LiI (Fm-3m): highest zone-centre phonon 144 cm⁻¹ (film, far-infrared transmission).", "Measured on LiI (NaCl type, Fm-3m): refractive index 1.955 (at 589 nm, 291 K).", "Measured on LiI (rocksalt, Fm-3m): refractive index 1.95 (single crystal).", "Measured on LiI (Fm-3m): refractive index 1.96 (298 K, Eu-activated).", "Measured on LiI (Fm-3m): static permittivity 16.85."], "ground_state": {"method": "r²SCAN+rVV10", "program": "dft", "energy_above_hull_meV_per_atom": 0, "magnetic_order": "none"}, "notes_on_the_results": {"notes": ["Of the 1.69 that the ions add to the mean permittivity, 1.09 comes from the vibration at 274 cm⁻¹ (kinetic energy 95% Li) and 0.61 from that at 267 cm⁻¹ (95% Li). The polar vibrations' mean frequency, weighted by what each adds and taken over inverse squares, is 271 cm⁻¹.", "The lowest optical vibration's kinetic energy is 95% I, and the highest one's 100% Li."]}, "run_times": {"this_property": ["r²SCAN+rVV10 finite-difference Γ-point phonons with their ground state (4 atoms, 100 k-points): 15 s on 4 vCPUs (AMD EPYC 9R45).", "r²SCAN DFPT permittivity and Born charges with their ground state (4 atoms, 100 k-points, further k-points of its own for the field's response): 14 s on 4 vCPUs (Intel Xeon Platinum 8488C).", "Together these used 1.9 vCPU-minutes."]}}